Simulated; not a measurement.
{"material": "amorphous SiO₂/largely crystalline HfO₂ with an oxide layer of 75% Sr and 25% In", "family": "dipole layers between amorphous silica and largely crystalline hafnia", "design": {"dopant": "Sr", "codopant": "In", "share": 25}, "added_cations_1e14_per_cm2": {"In": 1.81, "Sr": 5.44}, "method": "Learned potentials made this structure. NEP89 quenched the two films, and PET-MAD relaxed them, and then, with every mass set to 25 u, melted the middle of the stack at 5000 K, held it at 3200 K for 4.5 ps, cooled it to 1400 K in 9 ps and then to 100 K, and relaxed it. r²SCAN at 500 eV (PAW, Γ point, dipole correction) then relaxed it for up to 12 steps, towards 0.12 eV/Å. Atoms tagged 0 stayed where the potentials put them, and those tagged 2 moved as one body. The undoped stacks' and crystalline oxides' values were calculated beforehand in the DFT code, with the same PAW files. A threshold shift is the vacuum step of a blank, which is the same stack with a layer of HfO₂, less this stack's.", "check_against_measurements": "This method missed its check: for six elements, differences between mean shifts were 0.32 V off, where 0.25 was allowed and predicting no change gives 0.44. That supports a large change's direction, and not its size. The other quantities are unchecked. No measured shift was compared for In. Measured with Sr alone, in other stacks: the most negative of five caps of unknown dose (Kirsch et al., Applied Physics Letters, 2008), whose shifts were 0.25 to 0.6 V in size (Sivasubramani et al., VLSI Symposium 2007).", "limits": "There is no silicon channel, gate metal or fixed charge, and the layer was put at the interface by hand. The potentials have no explicit long-range electrostatics. PET-MAD's energies favour large dipoles more than r²SCAN's do, so it probably exaggerates differences between layers. The slab's free faces can set its gap. The melt's height is fixed by an assumed volume for each oxide, which the added thickness mostly repeats.", "note": "This is one small glass. Its step scatters from glass to glass by 0.6 to 1.2 V, depending on the layer, so only the mean of many is a prediction. A state's shares are as the DFT code divides it among the atoms, and another division would give other shares.", "zero_of_the_shifts": "The blank only adds HfO₂ to HfO₂, which should shift nothing, yet its vacuum step lies 0.26 ± 0.05 V from that of the stack with no layer, for an unknown cause. So the zero of these shifts is unsure by about that much, and those from the blank were mostly more negative than the measured ones.", "threshold_shift_of_all_cells_V": {"mean": -1.067, "standard_error": 0.08, "cells": 127, "mean_from_the_stack_with_no_layer": -0.805}, "r2SCAN": {"vacuum_step_hafnia_less_silica_eV": 0.137, "slab_gap_eV": 3.302, "highest_filled_state_shares": {"O": 0.95, "Si": 0.0, "Hf": 0.04, "Sr": 0.0, "In": 0.0}, "lowest_empty_state_shares": {"O": 0.58, "Si": 0.05, "Hf": 0.02, "Sr": 0.06, "In": 0.29}, "threshold_shift_V": -1.56, "largest_force_left_eV_per_angstrom": 0.056, "dopants": {"In": {"effective_coordination_number": 4.96, "oxygen_bond_angstrom": 2.134, "share_of_its_oxygens_on_Si": 0.67, "share_of_its_oxygens_on_Hf": 0.33}, "Sr": {"effective_coordination_number": 5.43, "oxygen_bond_angstrom": 2.523, "share_of_its_oxygens_on_Si": 0.68, "share_of_its_oxygens_on_Hf": 0.44}}, "Si_O_Si_bridges": 39, "oxygens_on_one_Si": 17, "O_O_bonds": 0}, "structure_from_the_learned_potentials": {"cell_angstrom": [10.5, 10.5, 29.0], "elements": "O O Si O O O O O O Si Si O Si Si Si O O O Si O O O Si O O O Si Si O O Si O O O Si O Si O O Si O O O O O Si O Si O Si Si O O Si Si Si O O O O O Si O O O O Si Si O O O O Hf Hf O Hf O O Hf O Hf O O Hf Hf O Hf O Hf O O O O O O Hf O O O O O Hf O Hf O O Hf Hf O O Hf O O O O O O O O O Hf O O O O Hf O O Hf Hf Hf O O Hf O Hf Hf O O O O O Hf O Sr O Sr In O Sr In O O O O Sr Sr O Sr O O", "tags": "10000100011111010100010000011110100100011101110110011100100100010010101011121212111122212122221111112211112121212221212212112212111122222222112211111111111111111", "positions_angstrom": [[5.339, 4.234, 10.26], [2.27, 1.735, 8.473], [4.449, 5.534, 6.275], [8.019, 7.15, 5.282], [8.524, 3.012, 6.507], [0.789, 4.379, 10.433], [5.318, 6.712, 5.534], [0.569, 9.319, 8.723], [6.514, 10.289, 7.773], [2.952, 0.739, 9.666], [0.773, 7.787, 14.368], [5.807, 8.819, 9.862], [0.505, 0.984, 11.634], [3.74, 8.507, 13.538], [6.81, 8.898, 8.59], [1.138, 4.56, 13.095], [5.598, 1.404, 5.91], [8.329, 9.047, 9.223], [6.651, 0.181, 6.175], [6.735, 7.722, 7.48], [9.37, 0.597, 7.926], [9.832, 10.358, 11.778], [8.494, 4.187, 7.62], [1.124, 5.967, 8.398], [9.398, 8.479, 6.973], [2.342, 7.92, 7.251], [1.857, 1.486, 6.885], [9.844, 3.547, 10.262], [4.434, 0.7, 10.403], [2.135, 6.172, 11.002], [8.532, 2.068, 15.392], [7.057, 4.287, 8.32], [8.633, 3.688, 15.057], [2.818, 5.676, 6.181], [5.484, 4.293, 8.665], [0.799, 1.397, 13.196], [4.62, 2.615, 6.408], [8.17, 0.663, 5.738], [8.886, 5.684, 7.203], [5.878, 6.23, 13.683], [2.244, 7.843, 13.635], [4.994, 5.318, 12.654], [1.88, 10.378, 6.653], [4.108, 9.04, 12.02], [10.234, 2.038, 10.66], [0.823, 6.096, 9.986], [4.791, 5.529, 7.87], [1.934, 4.704, 11.749], [6.47, 10.256, 11.908], [1.972, 9.331, 7.886], [1.638, 6.504, 6.931], [9.926, 1.65, 16.121], [3.75, 9.764, 14.583], [4.834, 3.957, 11.801], [9.27, 1.555, 6.603], [6.573, 7.714, 5.86], [8.722, 4.017, 11.264], [0.367, 1.914, 6.326], [4.869, 4.063, 5.675], [8.353, 1.081, 14.096], [4.868, 2.918, 8.009], [9.285, 6.987, 6.321], [3.149, 9.836, 8.878], [5.536, 2.734, 12.558], [9.59, 3.572, 8.648], [6.321, 9.27, 5.388], [5.182, 9.843, 11.062], [9.541, 9.507, 8.229], [1.888, 0.645, 10.873], [3.066, 2.214, 6.088], [10.011, 6.777, 10.478], [0.346, 6.641, 5.93], [5.049, 4.508, 19.541], [8.498, 4.528, 19.586], [10.251, 0.6, 20.031], [3.191, 0.838, 22.18], [6.656, 8.598, 19.992], [8.441, 9.93, 21.702], [4.929, 9.826, 19.598], [6.689, 7.525, 23.715], [10.15, 1.855, 18.344], [1.336, 3.119, 17.862], [10.142, 5.764, 19.919], [6.75, 1.862, 18.414], [10.19, 6.086, 22.192], [3.187, 4.711, 23.665], [8.444, 3.421, 23.288], [0.692, 9.228, 15.29], [4.942, 8.672, 23.286], [4.949, 8.476, 18.047], [1.442, 7.202, 21.899], [4.939, 1.956, 21.895], [4.941, 7.204, 21.897], [3.188, 9.962, 23.648], [8.13, 8.403, 17.914], [8.491, 9.619, 19.545], [3.041, 1.566, 16.112], [1.373, 0.56, 18.022], [6.631, 0.59, 20.046], [10.274, 8.614, 19.505], [10.189, 7.524, 23.714], [3.191, 6.085, 22.192], [3.147, 0.623, 19.956], [1.423, 4.549, 19.488], [6.724, 3.293, 19.89], [10.182, 3.288, 19.777], [6.69, 6.088, 22.189], [3.042, 1.829, 18.199], [10.194, 2.271, 23.708], [4.94, 5.975, 18.129], [8.441, 8.675, 23.286], [1.74, 5.882, 18.052], [8.446, 4.68, 21.709], [1.445, 1.955, 21.89], [1.436, 9.927, 21.701], [4.933, 0.859, 18.107], [6.693, 9.967, 23.658], [2.062, 8.599, 17.665], [4.946, 9.928, 21.702], [10.195, 4.714, 23.666], [1.441, 9.666, 19.581], [3.191, 2.268, 23.715], [6.753, 5.872, 20.049], [7.888, 5.668, 17.731], [4.936, 4.678, 21.709], [4.94, 3.421, 23.29], [5.626, 3.533, 17.642], [6.691, 4.714, 23.66], [3.282, 7.148, 18.52], [6.598, 7.284, 18.489], [7.092, 4.306, 16.467], [3.231, 5.808, 20.111], [8.439, 7.204, 21.897], [10.193, 0.836, 22.182], [6.691, 2.274, 23.711], [1.441, 8.671, 23.286], [6.691, 0.839, 22.183], [3.193, 7.522, 23.718], [10.19, 9.965, 23.657], [8.442, 1.955, 21.895], [8.448, 3.206, 17.937], [3.347, 3.384, 19.423], [1.443, 3.42, 23.288], [1.441, 4.676, 21.706], [7.673, 1.798, 11.775], [4.86, 7.459, 14.049], [1.204, 3.201, 15.185], [2.39, 10.039, 16.188], [6.216, 5.369, 15.054], [8.384, 8.314, 11.591], [10.011, 10.315, 13.927], [0.41, 6.483, 15.196], [7.242, 6.727, 13.023], [10.017, 8.155, 13.389], [8.425, 0.646, 18.209], [9.3, 5.457, 13.29], [5.116, 1.289, 14.558], [3.184, 8.556, 19.979], [10.229, 7.164, 17.507], [7.04, 2.043, 16.117], [3.202, 3.724, 11.64]]}, "structure_after_r2SCAN": {"cell_angstrom": [10.5, 10.5, 29.0], "elements": "O O Si O O O O O O Si Si O Si Si Si O O O Si O O O Si O O O Si Si O O Si O O O Si O Si O O Si O O O O O Si O Si O Si Si O O Si Si Si O O O O O Si O O O O Si Si O O O O Hf Hf O Hf O O Hf O Hf O O Hf Hf O Hf O Hf O O O O O O Hf O O O O O Hf O Hf O O Hf Hf O O Hf O O O O O O O O O Hf O O O O Hf O O Hf Hf Hf O O Hf O Hf Hf O O O O O Hf O Sr O Sr In O Sr In O O O O Sr Sr O Sr O O", "tags": "10000100011111010100010000011110100100011101110110011100100100010010101011121212111122212122221111112211112121212221212212112212111122222222112211111111111111111", "positions_angstrom": [[5.377, 4.256, 10.251], [2.27, 1.735, 8.473], [4.449, 5.534, 6.275], [8.019, 7.15, 5.282], [8.524, 3.012, 6.507], [0.812, 4.463, 10.41], [5.318, 6.712, 5.534], [0.569, 9.319, 8.723], [6.514, 10.289, 7.773], [2.978, 0.75, 9.648], [0.807, 7.928, 14.25], [5.805, 8.832, 9.839], [0.556, 1.04, 11.585], [3.755, 8.597, 13.398], [6.81, 8.898, 8.59], [1.214, 4.691, 13.02], [5.598, 1.404, 5.91], [8.326, 9.053, 9.207], [6.651, 0.181, 6.175], [6.735, 7.722, 7.48], [9.37, 0.597, 7.926], [9.847, 10.465, 11.713], [8.494, 4.187, 7.62], [1.124, 5.967, 8.398], [9.398, 8.479, 6.973], [2.342, 7.92, 7.251], [1.857, 1.486, 6.885], [9.901, 3.59, 10.243], [4.487, 0.758, 10.314], [2.219, 6.228, 10.919], [8.653, 2.257, 15.187], [7.057, 4.287, 8.32], [8.723, 3.857, 14.823], [2.818, 5.676, 6.181], [5.484, 4.293, 8.665], [0.854, 1.485, 13.123], [4.62, 2.615, 6.408], [8.17, 0.663, 5.738], [8.886, 5.684, 7.203], [5.885, 6.318, 13.523], [2.256, 7.96, 13.481], [4.924, 5.347, 12.614], [1.88, 10.378, 6.653], [4.086, 9.087, 11.868], [10.361, 2.101, 10.576], [0.858, 6.169, 9.982], [4.791, 5.529, 7.87], [2.003, 4.773, 11.676], [6.47, 10.309, 11.865], [1.972, 9.331, 7.886], [1.638, 6.504, 6.931], [10.075, 1.814, 15.846], [3.822, 9.868, 14.407], [4.836, 3.976, 11.776], [9.27, 1.555, 6.603], [6.573, 7.714, 5.86], [8.769, 4.046, 11.234], [0.367, 1.914, 6.326], [4.869, 4.063, 5.675], [8.374, 1.221, 13.941], [4.868, 2.918, 8.009], [9.285, 6.987, 6.321], [3.149, 9.836, 8.878], [5.566, 2.773, 12.52], [9.59, 3.572, 8.648], [6.321, 9.27, 5.388], [5.197, 9.897, 11.0], [9.541, 9.507, 8.229], [1.945, 0.638, 10.867], [3.066, 2.214, 6.088], [10.064, 6.867, 10.492], [0.346, 6.641, 5.93], [5.274, 4.755, 19.288], [8.725, 4.767, 19.326], [10.495, 0.843, 19.758], [3.432, 1.092, 21.903], [6.877, 8.827, 19.713], [8.682, 10.183, 21.424], [5.154, 10.036, 19.328], [6.931, 7.778, 23.438], [10.366, 2.082, 18.102], [1.557, 3.328, 17.603], [10.375, 6.006, 19.626], [6.972, 2.082, 18.196], [10.432, 6.339, 21.914], [3.428, 4.965, 23.388], [8.685, 3.674, 23.011], [0.776, 9.364, 15.17], [5.183, 8.926, 23.009], [5.179, 8.711, 17.753], [1.683, 7.455, 21.622], [5.18, 2.21, 21.618], [5.182, 7.457, 21.62], [3.43, 10.216, 23.371], [8.367, 8.636, 17.646], [8.713, 9.846, 19.288], [3.252, 1.756, 15.865], [1.589, 0.781, 17.748], [6.858, 0.81, 19.785], [10.494, 8.856, 19.282], [10.43, 7.777, 23.437], [3.432, 6.338, 21.915], [3.367, 0.86, 19.673], [1.66, 4.77, 19.222], [6.96, 3.537, 19.646], [10.407, 3.524, 19.515], [6.931, 6.342, 21.912], [3.294, 2.058, 17.956], [10.436, 2.525, 23.431], [5.177, 6.197, 17.846], [8.682, 8.929, 23.009], [1.998, 6.074, 17.773], [8.687, 4.934, 21.432], [1.686, 2.209, 21.612], [1.677, 10.181, 21.424], [5.166, 1.065, 17.834], [6.934, 10.221, 23.381], [2.242, 8.796, 17.442], [5.187, 10.182, 21.425], [10.437, 4.967, 23.389], [1.669, 9.888, 19.329], [3.432, 2.522, 23.438], [6.985, 6.121, 19.772], [8.096, 5.888, 17.463], [5.177, 4.931, 21.432], [5.181, 3.674, 23.013], [5.792, 3.729, 17.437], [6.932, 4.968, 23.383], [3.517, 7.37, 18.24], [6.827, 7.524, 18.207], [7.252, 4.507, 16.273], [3.474, 6.052, 19.83], [8.68, 7.458, 21.62], [10.434, 1.09, 21.905], [6.932, 2.528, 23.434], [1.682, 8.925, 23.009], [6.932, 1.092, 21.906], [3.434, 7.775, 23.44], [10.431, 10.219, 23.38], [8.683, 2.209, 21.618], [8.664, 3.43, 17.684], [3.568, 3.616, 19.171], [1.685, 3.674, 23.01], [1.682, 4.93, 21.429], [7.661, 1.873, 11.648], [4.883, 7.552, 13.896], [1.428, 3.352, 15.03], [2.49, 10.256, 15.981], [6.297, 5.534, 14.897], [8.38, 8.453, 11.583], [10.039, 10.468, 13.896], [0.469, 6.602, 15.045], [7.214, 6.763, 12.767], [10.007, 8.305, 13.336], [8.648, 0.873, 17.963], [9.362, 5.602, 13.158], [5.335, 1.292, 14.511], [3.431, 8.786, 19.705], [10.445, 7.353, 17.344], [7.199, 2.232, 15.96], [3.217, 3.728, 11.544]]}, "run_times": ["melt and quench of 2 cells with the learned potential PET-MAD, 64 runs (161 atoms): 3,834 to 8,552 s each on 4 vCPUs (AMD EPYC).", "r²SCAN relaxation, 128 runs (161 atoms): 103 to 1,333 s each on 16 vCPUs (AMD EPYC, Intel Xeon).", "HSE06 single point, 4 runs (161 atoms): 414 to 574 s each on 16 vCPUs (AMD EPYC)."]}